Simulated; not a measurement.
{"formula": "Zr4MoNi", "space_group": "F-43m", "property": "optical response and colour of a metal", "method": {"name": "r²SCAN", "program": "dft", "known_error": "In our tests on 21 metals, its reflectance near 633 nm missed the measured one by 4 percentage points in the median, but by 19 to 28 in copper, TiN and AuAl₂, and in an earlier test by 38 in VN."}, "notes": ["The spectrum is that of independent particles, without local fields or spin–orbit coupling. The free electrons' damping isn't calculated, but taken as 0.1 eV. The transitions between bands are smeared by 0.1 eV, and their lifetimes, which would smooth peaks and dips, are left out.", "A reflectance is a flat surface's at normal incidence, and the colour is that of its mirror reflection in daylight. They and ε are means over polarisations. The film is free-standing and has that mean ε, and the sunlight is AM1.5G. The sphere is far smaller than the wavelength, and a value for a range is a mean over photon energy.", "The lowest plasmon is taken as the first energy at which ε₁ rises through zero with an ε₂ under 2, or under 5 if that zero is sharp. The strongest peak of energy loss can lie far higher. Over 8 eV ε₁ often grazes zero, so the plasmon can be many eV wide, and another zero could have counted. Its energy hasn't been tested against measurement."], "values": {"unscreened_plasma_energy_of_free_electrons_eV": 1.51, "lowest_plasmon_eV": 17.98, "interband_onset_eV": null, "reflectance_percent": {"450 nm": 55, "550 nm": 55, "633 nm": 58, "650 nm": 59}, "permittivity_at_633_nm": {"ε1": -2.1, "ε2": 24}, "interband_ε2": {"0.5 eV": 112, "0.75 eV": 67, "1 eV": 46, "1.25 eV": 34, "1.5 eV": 29, "2 eV": 23, "3 eV": 18, "5 eV": 11}, "plasmonic_quality_−ε1/ε2_at_633_nm": 0.09, "colour_CIELAB": {"L*": 80, "a*": 1, "b*": 1, "C*": 1}, "sunlight_absorbed_by_an_opaque_piece_percent": 39, "daylight_through_a_10_nm_film_percent": 19, "absorption_of_a_small_sphere_in_water_um2_per_um3": {"400 to 700 nm": 12, "700 to 1350 nm": 4.4}, "mean_interband_ε2_from_800_to_2500_nm": 51}, "structure": {"cell": {"a": 12.405}, "sites": [["Zr", "16e", 0.1012, 0.1012, 0.1012], ["Zr", "24f", 0.315, 0, 0], ["Zr", "24g", 0.5472, 0.25, 0.25], ["Mo", "16e", 0.3321, 0.3321, 0.3321], ["Ni", "16e", 0.8908, 0.8908, 0.8908]], "relaxed_in": "r²SCAN", "starting_structure": "a calculated one from the Materials Project"}, "ground_state": {"method": "r²SCAN", "program": "dft", "energy_above_hull_meV_per_atom": 0, "magnetic_order": "none"}, "notes_on_the_results": {"notes": ["The mean ε₁ first rises through zero at 2.20 eV, but with an ε₂ of 22 that is too damped to count as a plasmon. The lowest zero that is sharp, or has little loss, is the plasmon at 17.98 eV.", "The mean ε₂ of the transitions between bands is already over 1 at 0.3 eV, the lowest energy that is looked at, so no onset is given. A clear window, in which it stays under 1 just above the plasmon, is looked for only where the plasmon lies under 5 eV.", "The absorption of a small sphere of it in water has no strong, clear peak between 0.5 and 5 eV, but rises to 50 μm² per μm³ by 5 eV. The sphere's plasmon needs ε₁ near −3.5 and a small ε₂."]}, "run_times": {"this_property": ["r²SCAN single point with independent-particle optics (24 atoms, 5×5×5 k-mesh, 418 bands, k·p interpolation between the k-points): 6.2 min on 4 vCPUs (Intel Xeon)."]}}